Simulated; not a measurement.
{"formula": "Zr3SnO4F6", "space_group": "Fm-3m", "property": "Mössbauer parameters", "of": {"nucleus": "119Sn"}, "method": {"name": "r²SCAN", "program": "dft", "known_error": "In our tests its isomer shifts missed 27 measured ones by 0.12 mm/s on average, and its splittings were typically a quarter off, and too large for tin(II)."}, "notes": ["The parameters are for atoms at rest. Velocities are for the γ ray of 23.87 keV.", "The isomer shift is against CaSnO₃ or SnO₂, from the density at the nucleus by a straight line that is fitted to the measured shifts of 27 sites. How well it ranks similar crystals hasn't been tested.", "The values leave out spin–orbit coupling.", "The remaining notes are on the crystal's structure and ground state.", "The gap in r²SCAN is typically 20 to 30% too narrow, by our tests."], "values": {"sites": {"Sn": {"isomer_shift_mm_per_s": 4.57, "quadrupole_splitting_mm_per_s": 0}}}, "structure": {"cell": {"a": 10.917}, "sites": [["Zr", "24e", 0.2764, 0, 0], ["Sn", "8c", 0.25, 0.25, 0.25], ["O", "32f", 0.3831, 0.3831, 0.3831], ["F", "48h", 0, 0.1639, 0.1639]], "relaxed_in": "r²SCAN", "starting_structure": "a guess, made by putting other elements into another crystal's structure, and relaxing or resizing it with learned potentials"}, "ground_state": {"method": "r²SCAN", "program": "dft", "energy_above_hull_meV_per_atom": 0, "magnetic_order": "none"}, "notes_on_the_results": {"notes": ["By Löwdin's projections, Sn's valence shell holds 1.92 s and 0.95 p electrons. These counts move charge from anions to cations, so they compare only between sites with like neighbours, and to about 0.03 electron. In a few test crystals an s electron was worth about +3.6 mm/s of shift, and a p electron −0.4."]}, "run_times": {"this_property": ["r²SCAN single point with electric field gradients (28 atoms, 5×5×5 k-mesh): 11 s on 4 vCPUs (AMD EPYC).", "r²SCAN single point (28 atoms, 5×5×5 k-mesh): 15 s on 4 vCPUs (AMD EPYC).", "Together these used 1.7 vCPU-minutes."]}}